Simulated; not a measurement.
{"step": "PF2* → PF* + F*", "face": "Rh(111)", "about": "Part of a network of reactions for the thermal atomic layer deposition of Rh on itself. The slab was cut from the crystal at rev-vdW-DF2's lattice (a = 3.811 Å), and is 6.6 Å thick, with its lowest 50% of atoms held. In rev-vdW-DF2's tests of this slab with Cl, CO and an adatom, a finer k-mesh than the energies' moved an energy of adsorption by up to 0.01 eV (0.6%), a wider cell (where the site was the same) by 0.04 eV (2.1%), and more held layers by 0.06 eV (3.0%), where the percentages are of those energies' mean size. The clean slab has no moment in rev-vdW-DF2, but r²SCAN+rVV10 has a magnetic state that is 3 meV an atom lower, which isn't used.", "method": "Plane-wave PAW DFT in our DFT code. rev-vdW-DF2 made the structures and vibrations, from starts that learned potentials proposed, and r²SCAN+rVV10, optB88-vdW and RPBE are single points on those structures. optB88-vdW is close kin to rev-vdW-DF2, so their agreement shows little, and RPBE has no dispersion, so it binds large fragments too weakly. A star marks what is adsorbed. Each fragment is alone in its cell on a clean face, where a film that grows is crowded and rough. Energies are electronic, with no zero-point energy unless they say so. The slab is Rh64, with its lowest 32 atoms held, in a cell of 1.01 nm² by 22.5 Å, with a dipole correction. Its k-mesh is 2×2 shifted for structures and 3×3 shifted for energies, which are extrapolated from a Gaussian smearing of 0.2 eV. Each energy had a search for lower electronic states. rev-vdW-DF2's also tested for a magnet, and the other methods have spin only where it found one. Wavenumbers are with the slab held still, so by the reduced mass the stretch of a bond to one of its atoms is too low, by up to about half where that atom is much the lighter. Reactants and products are each at their lowest found, and apart, from runs that aren't among those timed here. Atoms count as bonded within 1.22 times the sum of their covalent radii plus 0.1 Å, and hollows of different stacking aren't told apart.", "search": "The learned potential PET-MAD began 18 scans and 40 guesses with the bonds half made, and refined the lowest, which it also tried at 24 other places. Another learned potential climbed from 32 copies of the lowest tops. DFT tried 2 of the lowest paths, and a lower one may exist. Moves between sites and conformers are taken to be faster than the step. One calculator jumped between all these structures, which is the likely cause of any warning on its trajectory's energy.", "known_errors": ["Against 15 barriers of small molecules on Ru, Rh, Ir and NiAl, derived from measurements (three are those of functionals that match molecular beams, one of them RPBE), the mean absolute error was 0.41 eV (46% of the mean size) in rev-vdW-DF2, 0.50 (55%) in r²SCAN+rVV10, 0.35 (39%) in optB88-vdW and 0.16 (18%) in RPBE. On average rev-vdW-DF2 put the 7 from the gas 0.56 eV (77%) too low, the 5 splittings on the surface 0.29 eV (31%) too low and the 3 recombinations 0.28 eV (22%) too high. In rev-vdW-DF2, 29 differences between them of over 0.2 eV (0.87 on average) were 58% off, and 86% had the right sign. So rev-vdW-DF2 missed our pass mark (0.2 eV and 25%, with differences under 50% off and 85% right in sign). RPBE met it. Trends between faces are barely tested. No measured case had a halogen, a precursor or a large ligand, or was on Mo or a silicide.", "A random 162 steps were searched again on PET-MAD alone, about three times as hard and from another seed. In rev-vdW-DF2 its top was over 0.1 eV lower (about 14% of a typical barrier) in 24, and that much higher in 11. Only 10 of the lower ones were converged saddles that lead to the products, and those were at most 0.5 eV lower.", "As a test of the program alone, VASP made r²SCAN+rVV10 single points on the same structures for 1099 steps of smaller fragments without spin. Its barriers differed from our DFT code's by a mean 0.004 eV (0.6% of their mean size), and by at most 0.03."], "outcome": "The top is a saddle that was converged on DFT's forces, with a negative curvature along its mode. DFT relaxations from its two sides gave the structures before and after it. Those could stop at 0.05 eV/Å, so either may be a shelf and no true minimum.", "top_above_the_reactants_eV": {"rev-vdW-DF2": 0.8, "r²SCAN+rVV10": 0.84, "optB88-vdW": 0.8, "RPBE": 0.91, "range": "0.11 eV, 13% of their mean size (0.04 eV without RPBE)"}, "reaction_energy_eV": {"rev-vdW-DF2": 0.37, "r²SCAN+rVV10": 0.25, "optB88-vdW": 0.39, "RPBE": 0.52, "range": "0.27 eV, 71% of their mean size (0.14 eV without RPBE)", "signs": "agree"}, "rates": {"about": "By transition-state theory, at kT/h over the highest in free energy of the top and the two sides, with no tunnelling, diffusion or count of equivalent paths. Where two fragments meet, a constant is per site, and is to be multiplied by both coverages. The adsorbate's atoms vibrate harmonically on a rigid slab, with imaginary modes and those under 50 cm⁻¹ raised to that, which understates the entropy of what is loosely bound.", "°C": [200, 300, 400], "forward": {"rev-vdW-DF2_zero_point_change_to_the_top_eV": -0.04, "rev-vdW-DF2_prefactor_over_the_top_at_300_°C_per_s": "4.2e+12", "log10_rate_constant_per_s": {"rev-vdW-DF2": [4.5, 6.0, 7.0], "r²SCAN+rVV10": [4.0, 5.6, 6.7], "optB88-vdW": [4.5, 5.9, 7.0], "RPBE": [3.3, 5.0, 6.2], "range": [1.2, 1.0, 0.8], "range_without_RPBE": [0.5, 0.4, 0.3]}}, "backward": {"rev-vdW-DF2_zero_point_change_to_the_top_eV": -0.01, "rev-vdW-DF2_prefactor_over_the_top_at_300_°C_per_s": "3.1e+12", "log10_rate_constant_per_s": {"rev-vdW-DF2": [8.0, 8.8, 9.3], "r²SCAN+rVV10": [6.3, 7.3, 8.1], "optB88-vdW": [8.2, 8.9, 9.5], "RPBE": [8.4, 9.1, 9.6], "range": [2.1, 1.8, 1.5], "range_without_RPBE": [1.9, 1.6, 1.4]}}}, "in_rev-vdW-DF2": {"apart": {"PF2*": "P to 3 Rh", "F*": "F to 3 Rh", "PF*": "P to 3 Rh"}, "along_the_path": {"before": {"eV_against_the_top_on_the_structures_mesh": -0.79, "parting_P2–F3_Å": 1.6, "bonded": "P to 3 Rh"}, "top": {"eV_against_the_top_on_the_structures_mesh": 0.0, "parting_P2–F3_Å": 2.16, "bonded": "P to 3 Rh; F to 1 Rh"}, "after": {"eV_against_the_top_on_the_structures_mesh": -0.28, "parting_P2–F3_Å": 3.4, "bonded": "P to 3 Rh; F to 1 Rh"}}, "at_the_top": {"bonds_to_the_slab_Å": {"P2–Rh(s)": [2.19, 2.19, 2.35], "F3–Rh(s)": [2.13]}, "own_bonds_Å": {"F1–P2": 1.58, "P2–F3": 2.16}, "bader_charge_e": -0.22, "bader_charges_e": {"F1": -0.77, "P2": 1.18, "F3": -0.62}, "work_function_eV": {"clean": 5.43, "with_it": 5.8}, "d_band_centre_of_the_bonded_atoms_when_clean_eV": -1.77, "largest_move_of_a_slab_atom_Å": 0.13, "wavenumbers_cm-1": "210i 97 116 117 205 286 307 365 843", "structure_Å": "F1 0.00 0.00 3.14; P2 0.23 0.14 1.58; F3 2.04 1.20 2.09; Rh(s) -1.38 -0.78 0.13; Rh(s) -0.07 1.66 0.03; Rh(s) 1.40 -0.86 0.02; Rh(s) 2.68 1.56 0.09"}}, "run_times": ["a search for a fragment's poses with the learned potential PET-MAD (67 atoms): 389 s on 16 vCPUs (AMD EPYC).", "a search for a step's saddles with the learned potential PET-MAD (67 atoms): 572 s on 16 vCPUs (AMD EPYC).", "rev-vdW-DF2 search for a saddle and its ends in our DFT code, with the learned potential PET-MAD choosing the steps (67 atoms): 475 s on 16 vCPUs (AMD EPYC).", "rev-vdW-DF2 relaxation of a slab in our DFT code (64 atoms): 27 s on 16 vCPUs (AMD EPYC).", "rev-vdW-DF2 single point on a slab in our DFT code, with a search for lower electronic states, 3 runs (64 to 67 atoms): 21 to 259 s each on 16 vCPUs (AMD EPYC).", "r²SCAN+rVV10 single point on a slab in our DFT code, with a search for lower electronic states, 2 runs (64 to 67 atoms): 103 to 207 s each on 16 vCPUs (AMD EPYC).", "optB88-vdW single point on a slab in our DFT code, with a search for lower electronic states, 2 runs (64 to 67 atoms): 43 to 64 s each on 16 vCPUs (AMD EPYC).", "RPBE single point on a slab in our DFT code, with a search for lower electronic states, 2 runs (64 to 67 atoms): 26 to 65 s each on 16 vCPUs (AMD EPYC).", "searches for saddles and their ends with a learned potential, and not DFT (67 atoms): 9 s on one shared H100.", "rev-vdW-DF2 force constants of an adsorbate by finite differences in our DFT code (67 atoms): 238 s on 16 vCPUs (AMD EPYC)."]}